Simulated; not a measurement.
{"title": "Selective deposition: a molecule's loss from a full layer of Si(nPr)(OMe)₃ [trimethoxy(propyl)silane] on bare Ru(0001), by H₂O [water]", "notation": "A star marks what is bound to the surface. Where an atom or a bond is called the face's, it may be the layer's.", "scope": "Only a few sorts of loss were searched, and “the by-product” is whatever leaves the layer. The co-reactant has to react within the layer. Any that splits elsewhere on the metal and diffuses in is left out. No other isomer of what leaves was searched.", "series": [{"series": "Selective deposition: a molecule's loss from a layer of Si(nPr)(OMe)₃ [trimethoxy(propyl)silane] on each surface, by H₂O [water]", "what_changes": "the surface"}, {"series": "Selective deposition: a molecule's loss from a layer of each inhibitor on bare Ru(0001), by H₂O [water]", "what_changes": "the inhibitor"}, {"series": "Selective deposition: a molecule's loss from a layer of Si(nPr)(OMe)₃ [trimethoxy(propyl)silane] on bare Ru(0001), by each co-reactant", "what_changes": "the co-reactant"}], "method": {"slab": "The slab was cut from the bulk crystal, with 4 atomic layers. The lowest 2 are held at the bulk's places. Its pattern was then repeated in a wider cell. It carries a layer of SiC₆H₁₅O₃ from Si(nPr)(OMe)₃, held by C–Ru and O–Ru bonds (Si(nPr)(OMe)₃ → SiC₆H₁₅O₃* + ½ H₂), with 3 in the cell, or 1.9 per nm². Learned potentials proposed that packing, and it's full by our own criterion. For each sort of loss up to three molecules were tried, from the half that the potential finds better held (or the nearest pairs, for a disulfide), and the easiest is given. A weaker one may go sooner, and the last ones later. For this record DFT relaxed all but the 50 held atoms of the slab's 175 (Ru₁₀₀Si₃C₁₈H₄₅O₉), in a periodic cell of 13.49 by 13.49 Å at 120° (1.57 nm²) that is 27.5 Å high.", "dft": "Plane-wave PAW DFT, with a cutoff of 540 eV (around which the plane waves fade out), a 2×2 mesh of k-points shifted from Γ by 0.5 and 0.5 of a step, Gaussian smearing of 0.2 eV and a dipole correction. Each gas is one molecule in a box, at the same cutoff. Structures were converged on r²SCAN+rVV10's own forces, to 0.03 eV/Å unless a doubt says otherwise, by our optimiser, in which a learned potential only chooses the next point. Each energy is then a single point with a search for lower electronic states, magnetic ones included. The values in optB88-vdW, rev-vdW-DF2 and RPBE are such single points on r²SCAN+rVV10's structures, and not those methods' own minima or saddles. RPBE has no dispersion term, so can put a state that dispersion binds, as it does a large adsorbed molecule, far too high.", "search_for_poses": "The bound state is the lowest unreacted one that the searches for reactions met, so only places near the reacting sites were tried.", "search_for_reactions": "The sorts of reaction were chosen by rule, from the molecule's groups and the face's sites. Each was searched with the potential PET-MAD (PET-MAD-S 1.6, learned from r²SCAN without spin), with D3(BJ) added, from many docked starts at a few sites of each kind, by climbing from half-made bonds and by driving them. DFT followed the likeliest paths of the likeliest sorts, going by their tops and by how firmly their products are held. A product is its own path's, and a lower one may lie at another site. A saddle has a negative curvature in DFT, and was followed down on both sides. No barrier was searched for between the gas, the bound state and a path's own start. A lower path, or another reaction altogether, may exist.", "warnings": "The optimiser's points go through the program's interface for dynamics, which can warn of a trajectory's energy whenever the search jumps to an unrelated structure. A real change of electronic state at a given structure shows against its single point, and is then listed as a doubt.", "states": "All of these are r²SCAN+rVV10's, unless a key names another method. An atom's number is its place in the cell, and a bonded neighbour is any atom within about 1.3 times the sum of the covalent radii, which at a saddle can be a mere contact. Energies count from the surface before the step, with any arriving gas far away. An imaginary wavenumber is from DFT's curvature along a direction that the optimiser's model gave, so its size is a lower limit. Where a molecule has no bound empty level, its LUMO is a state of its box. A d band's centre is taken from 10 eV below the Fermi level to 5 eV above. The dipole is the whole cell's, and is positive where its positive end is on top. Lists of vibrations hold the other atoms still, and so can give a smaller imaginary one. Positions are those of the molecule and the atoms that hold it, with the vacuum along +z."}, "known_errors": ["This method's transition states missed our check against measurements: r²SCAN+rVV10 put 18 of 19, mostly of small molecules on silicon and metals, lower against the gas than experiments do, and was off by 0.38 eV on average (76% of their mean size, or 3.7 decades in a rate at 250 °C), and rev-vdW-DF2 by 0.30 eV (59%). A second check judged r²SCAN+rVV10's mean errors by pass marks that we fixed beforehand. Its measurements are mostly of small molecules, and its desorptions mostly of weakly bound ones, near 200 K. The 55 free-energy barriers to desorption from metals were 22% off, mostly too high, which passes, but is no better than guessing one value for all (rev-vdW-DF2 was 30% off, mostly too low, and misses). Without Au and Ag r²SCAN+rVV10's error is 32%, which would miss. The 31 on bare oxides and graphite were 18% off, which passes (rev-vdW-DF2 was 29% off, and misses). The 20 prefactors of desorption were 1.5 decades off, mostly too high, which only just passes, but is no better than guessing one value for all. The 16 free-energy barriers to a first reaction on metals were 26% off, mostly too low, which misses (rev-vdW-DF2 was 26% off, mostly too low, and misses). The 14 free-energy barriers to a layer's decomposition on metals were 51% off, mostly too high, which misses, and is no better than guessing one value for all (rev-vdW-DF2 was 50% off, and misses). The worst was four times too high, in a perfect layer that left its fragments no free site, and 3 more layers gave no value. The 10 chances that a precursor reacts at a collision were 4.2 decades off, too high in 8, which misses, and is no better than guessing one value for all (rev-vdW-DF2 was 4.0 decades off, too high in 8, and misses). About half of those references are our estimates from the dose that saturates a face, whereas the calculation is for its best site. The 12 chances that H₂ or CH₄ reacts at a collision with a metal were 1.6 decades off, too high in 12, which passes (rev-vdW-DF2 was 1.0 decades off, too high in 10, and passes). The 43 full layers' densities were 27% off, which misses. On metals the outcome was right for 42 of 43 molecules that react on heating, and 18 of 27 that leave whole, which misses. Another 5 of its slowest cases hadn't ended. No rate was checked for a precursor of Mo, Ru or Hf, on a native oxide, or for any precursor on a layer.", "Outside the rates, energies are electronic ones, extrapolated to no smearing, with no zero-point, thermal or entropy terms and no spin–orbit coupling. They hold for this slab and coverage, and the slab's size wasn't varied for this case.", "The layer is one small, perfect patch, and its neighbours' rearranging adds noise to every energy. A molecule beside a gap, a step or an earlier loss may go much sooner. One that has made further bonds to the face or to its neighbours, which this layer leaves out, may go much later.", "These are calculated steps on ideal slabs, and no forecast of whether or where a film grows, even where the methods agree. A rule that we built on such steps called 22 of 50 published cases of selective deposition rightly (44%), where always saying “no selectivity” gets 25."], "doubts": ["Some of these results are doubtful; see the notes after them."], "binding": {"value": {"quantity": "adsorption energy, which is negative where it binds. With its sign turned it's the barrier to desorption, if none lies in the way of adsorption", "eV": {"r²SCAN+rVV10": -0.46, "optB88-vdW": -0.29, "rev-vdW-DF2": -0.27, "RPBE": 0.53}, "agreement": "The slab's 3 methods with dispersion agree on the sign, and span 0.19 eV, or 41% of r²SCAN+rVV10's value. RPBE, without dispersion, has the opposite sign to r²SCAN+rVV10."}, "held_by": "1 bond between its O and the face's Ru and 1 hydrogen bond between its H and the face's O", "shortest_distances_Å": {"its O to the face's Ru": 2.25, "its H to the face's O": 1.73}, "states": {"the surface alone": {"bonded_neighbours_Å": {"Ru99": "9 Ru at 2.54 to 2.74", "O117": "C116 1.43, Si101 1.67, Ru98 2.26"}, "bader_charges_e": {"Ru99": -0.04, "O117": -1.4}, "work_function_eV": 2.79, "d_band_centres_from_the_fermi_level_eV": {"Ru99": -1.71}, "dipole_e_Å": 2.05}, "the free molecule": {"bonded_neighbours_Å": {"O176": "H177 0.96, H178 0.96", "H178": "O176 0.96"}, "bader_charges_e": {"O176": -1.13, "H178": 0.57}, "homo_lumo_gap_eV": {"r²SCAN+rVV10": 7.22}}, "the bound molecule": {"bonded_neighbours_Å": {"Ru99": "O176 2.25, 9 Ru at 2.57 to 2.76", "O117": "C116 1.44, Si101 1.69, Ru98 2.38", "O176": "H177 0.97, H178 0.98, Ru99 2.25", "H178": "O176 0.98"}, "bader_charges_e": {"Ru99": 0.11, "O117": -1.39, "O176": -1.2, "H178": 0.63, "sum over the atoms from the gas": 0.03}, "work_function_eV": 2.71, "dipole_e_Å": 2.12}}, "vibrations": {"method": "r²SCAN+rVV10, harmonic, with imaginary wavenumbers written as negative", "moving_atoms": "H3O2", "zero_point_energy_less_the_reactants_eV": 0.12, "wavenumbers_per_cm": [3737, 3403, 2976, 1558, 1158, 837, 804, 770, 572, 562, 406, 373, 270, 263, 224]}, "positions_Å": "Ru98 8.10 -1.58 12.34; Ru99 5.38 -1.57 12.31; Si101 8.07 0.18 15.15; C116 8.74 -2.47 15.44; O117 8.03 -1.45 14.71; O176 5.38 -1.73 14.55; H177 4.94 -2.58 14.66; H178 6.35 -1.87 14.67"}, "reactions": [{"sort": "the group's replacement by the co-reactant", "equation": "C₆H₁₅O₃Si* + H₂O → Si(nPr)(OMe)₃ + OH*", "reacting_bonds": {"where_the_path's_search_began": "at a Ru atom bonded to nine Ru, for the first molecule that was tried", "bonds_to_form": ["H177–C104"], "bonds_to_break": ["O176–H177"], "pairs_that_the_search_drew_together": ["O176–Ru79"], "bonds_free_to_break_or_stay": ["C104–Ru78", "O117–Ru98", "O122–Ru77"]}, "outcome": "One saddle was found on the path.", "values": [{"quantity": "barrier, from the bound molecule to the highest saddle", "eV": {"r²SCAN+rVV10": 1.0, "optB88-vdW": 0.97, "rev-vdW-DF2": 0.96, "RPBE": 0.84}, "agreement": "The slab's 3 methods with dispersion span 0.04 eV, or 4% of r²SCAN+rVV10's value."}, {"quantity": "energy of the highest saddle, from the reactants apart", "eV": {"r²SCAN+rVV10": 0.54, "optB88-vdW": 0.68, "rev-vdW-DF2": 0.69, "RPBE": 1.37}, "agreement": "The slab's 3 methods with dispersion agree on the sign, and span 0.15 eV, or 28% of r²SCAN+rVV10's value. RPBE, without dispersion, has the same sign as r²SCAN+rVV10."}, {"quantity": "reaction energy with all the products on the surface, from the reactants apart", "eV": {"r²SCAN+rVV10": -0.65, "optB88-vdW": -0.65, "rev-vdW-DF2": -0.51, "RPBE": -0.21}, "agreement": "The slab's 3 methods with dispersion agree on the sign, and span 0.14 eV, or 22% of r²SCAN+rVV10's value. RPBE, without dispersion, has the same sign as r²SCAN+rVV10."}, {"quantity": "reaction energy with the by-product in the gas, from the reactants apart", "eV": {"r²SCAN+rVV10": 0.65, "optB88-vdW": 0.59, "rev-vdW-DF2": 0.42, "RPBE": -1.83}, "agreement": "The slab's 3 methods with dispersion agree on the sign, and span 0.23 eV, or 35% of r²SCAN+rVV10's value. RPBE, without dispersion, has the opposite sign to r²SCAN+rVV10."}, {"quantity": "desorption energy of the by-product, which includes the surface's relaxation afterwards, with no barrier searched for", "eV": {"r²SCAN+rVV10": 1.3, "optB88-vdW": 1.23, "rev-vdW-DF2": 0.93, "RPBE": -1.62}, "agreement": "The slab's 3 methods with dispersion agree on the sign, and span 0.37 eV, or 28% of r²SCAN+rVV10's value. RPBE, without dispersion, has the opposite sign to r²SCAN+rVV10."}], "states": [{"state": "the path's start", "is": "a minimum", "energy_eV": -0.13, "lengths_Å": {"H177–C104": 3.6, "O176–H177": 0.98, "O176–Ru79": 2.38, "C104–Ru78": 2.19, "O117–Ru98": 2.25, "O122–Ru77": 2.3}}, {"state": "the saddle", "is": "a saddle", "energy_eV": 0.54, "lengths_Å": {"H177–C104": 1.35, "O176–H177": 1.31, "O176–Ru79": 2.1, "C104–Ru78": 2.47, "O117–Ru98": 2.26, "O122–Ru77": 2.26}, "angles_deg": {"O176–H177–C104": 155, "Ru78–C104–H177": 67}, "imaginary_wavenumber_per_cm": 1334, "bonded_neighbours_Å": {"Ru77": "O122 2.26, 9 Ru at 2.59 to 2.76", "Ru78": "C104 2.47, 9 Ru at 2.64 to 2.76", "Ru79": "O176 2.10, 9 Ru at 2.56 to 2.76", "Ru98": "O117 2.26, 9 Ru at 2.59 to 2.76", "C104": "H110 1.11, H177 1.35, C103 1.55, Si101 1.82, Ru78 2.47", "O117": "C116 1.44, Si101 1.66, Ru98 2.26", "O122": "C121 1.44, Si101 1.66, Ru77 2.26", "O176": "H178 0.97, Ru79 2.10", "H177": "C104 1.35"}, "bader_charges_e": {"Ru77": 0.08, "Ru78": 0.03, "Ru79": 0.2, "Ru98": 0.09, "C104": -1.13, "O117": -1.4, "O122": -1.4, "O176": -1.13, "H177": 0.43}, "work_function_eV": 2.78, "dipole_e_Å": 2.05}, {"state": "the path's end", "is": "a minimum", "energy_eV": -0.65, "lengths_Å": {"H177–C104": 1.11, "O176–H177": 3.08, "O176–Ru79": 2.17, "C104–Ru78": 3.27, "O117–Ru98": 2.42, "O122–Ru77": 2.36}, "bonded_neighbours_Å": {"Ru77": "O122 2.36, 9 Ru at 2.61 to 2.73", "Ru78": "9 Ru at 2.57 to 2.72", "Ru79": "O176 2.17, 9 Ru at 2.58 to 2.74", "Ru98": "9 Ru at 2.61 to 2.73", "C104": "H110 1.10, H177 1.11, C103 1.53, Si101 1.85", "O117": "C116 1.44, Si101 1.65", "O122": "C121 1.44, Si101 1.65, Ru77 2.36", "O176": "H178 0.97, Ru84 2.16, Ru79 2.17", "H177": "C104 1.11"}, "bader_charges_e": {"Ru77": 0.06, "Ru78": -0.08, "Ru79": 0.14, "Ru98": 0.05, "C104": -0.78, "O117": -1.41, "O122": -1.41, "O176": -1.13, "H177": 0.02}, "work_function_eV": 2.66, "dipole_e_Å": 2.16, "other_bonds_since_the_reactants": "Ru84–O176 formed"}, {"state": "the surface after the step", "is": "a minimum", "lengths_Å": {"O176–Ru79": 2.18}, "bonded_neighbours_Å": {"Ru77": "9 Ru at 2.58 to 2.70", "Ru78": "9 Ru at 2.57 to 2.72", "Ru79": "O176 2.18, 9 Ru at 2.58 to 2.74", "Ru98": "9 Ru at 2.58 to 2.70", "O176": "H178 0.97, Ru84 2.16, Ru79 2.18"}, "bader_charges_e": {"Ru77": -0.09, "Ru78": -0.09, "Ru79": 0.15, "Ru98": -0.09, "O176": -1.12}, "work_function_eV": 3.15, "dipole_e_Å": 1.73, "other_bonds_since_the_reactants": "Ru84–O176 formed"}, {"state": "the leaving gas", "is": "a molecule of SiC₆H₁₆O₃", "lengths_Å": {"H177–C104": 1.1}, "bonded_neighbours_Å": {"C104": "H177 1.10, H110 1.10, C103 1.53, Si101 1.85", "O117": "C116 1.42, Si101 1.64", "O122": "C121 1.42, Si101 1.63", "H177": "C104 1.10"}, "bader_charges_e": {"C104": -0.73, "O117": -1.42, "O122": -1.42, "H177": 0.0}, "homo_lumo_gap_eV": {"r²SCAN+rVV10": 6.49}}], "vibrations_at_its_top": {"method": "r²SCAN+rVV10, harmonic, with imaginary wavenumbers written as negative", "moving_atoms": "C6H17O4Si", "zero_point_energy_less_the_reactants_eV": -0.01, "wavenumbers_per_cm": [3670, 3107, 3101, 3100, 3077, 3064, 3062, 3040, 3024, 2984, 2971, 2964, 2961, 2934, 2894, 2880, 1497, 1494, 1492, 1486, 1485, 1478, 1476, 1458, 1452, 1450, 1442, 1440, 1417, 1404, 1381, 1343, 1307, 1204, 1194, 1191, 1188, 1178, 1169, 1168, 1104, 1089, 1053, 1048, 1034, 1007, 912, 875, 842, 774, 765, 749, 687, 672, 618, 487, 461, 424, 402, 366, 336, 326, 297, 288, 258, 252, 225, 213, 193, 191, 175, 167, 160, 141, 128, 125, 124, 109, 106, 82, 78, 67, 62, -1337]}, "positions_Å": {"the saddle": "Ru77 9.48 0.79 12.34; Ru78 6.73 0.80 12.42; Ru79 4.04 0.81 12.30; Ru98 8.09 -1.60 12.34; Si101 8.21 -0.02 15.12; C102 5.77 3.17 15.90; C103 7.00 2.34 15.53; C104 6.69 0.97 14.89; H105 6.06 4.04 16.49; H106 5.27 3.55 15.00; H107 5.05 2.58 16.48; H108 7.61 2.93 14.83; H109 7.61 2.22 16.44; H110 6.08 0.39 15.62; C111 7.53 -0.47 17.69; O112 8.53 -0.15 16.74; H113 6.90 -1.31 17.37; H114 6.88 0.39 17.89; H115 8.02 -0.75 18.63; C116 8.67 -2.72 15.29; O117 8.10 -1.59 14.61; H118 8.06 -3.59 15.06; H119 9.69 -2.90 14.92; H120 8.70 -2.53 16.37; C121 10.38 1.64 15.34; O122 9.61 0.68 14.60; H123 10.33 1.40 16.40; H124 11.41 1.59 14.97; H125 10.00 2.65 15.14; O176 4.15 1.10 14.37; H177 5.46 1.04 14.35; H178 3.96 2.04 14.46", "the surface after the step": "Ru77 9.43 0.78 12.31; Ru78 6.77 0.77 12.31; Ru79 4.05 0.83 12.32; Ru84 2.75 3.08 12.31; Ru98 8.09 -1.56 12.31; O176 3.49 2.03 14.05; H178 4.26 2.45 14.45"}}], "rates": {"about": "Rates are by transition-state theory, from each named method's energies on r²SCAN+rVV10's structures, with a value for each temperature. The spread is the range of the methods' logarithms. rev-vdW-DF2 and optB88-vdW are close kin, so their agreement shows little. Gases are ideal, with their translation, rigid rotation, symmetry number and spin. Calculated vibrations are r²SCAN+rVV10's harmonic ones, of the whole molecule and of the surface's light atoms that it engages. A small imaginary one counts as real, and any under 50 cm⁻¹ is raised to that. Every site is taken to cover 0.2 nm², to match the calculated one, to ignore its neighbours and to trap each molecule that strikes it while it's empty. Desorption follows from that by detailed balance. “At once” marks a constant over kT/h, about 10¹³ s⁻¹, where this theory fails and no spread is given. A reaction's rate is how fast an unreacted site is converted for good, if that were its only reaction. A layer's group that leaves as a molecule counts as lost only once it's in the gas. The rate includes the wait for a molecule, so it can't exceed the collisions, and methods that all reach that limit may still differ on the barrier. Tunnelling, other conformers and a weakly bound molecule's free gliding are left out, so the spread isn't the whole error. These are single steps on an ideal face, and not rates of growth.", "celsius": [150, 250, 350, 450], "gas_pressure_Pa": 10, "log10_collisions_with_a_site_per_second": [4.8, 4.7, 4.7, 4.7], "the_whole_molecule": {"vibrations": "calculated", "entropy_of_adsorption_J_per_mol_K_at_250_C_and_1_bar": -157, "desorption": {"log10_rate_constant_per_second": {"r²SCAN+rVV10": [12.6, "at once", "at once", "at once"], "rev-vdW-DF2": ["at once", "at once", "at once", "at once"], "optB88-vdW": ["at once", "at once", "at once", "at once"]}}, "log10_share_of_sites_taken_if_it_did_not_react": {"r²SCAN+rVV10": [-7.8, -8.6, -9.2, -9.6], "rev-vdW-DF2": [-10.1, -10.5, -10.8, -10.9], "optB88-vdW": [-9.8, -10.2, -10.5, -10.7], "spread": [2.3, 1.9, 1.6, 1.3]}}, "reactions": [{"equation": "C₆H₁₅O₃Si* + H₂O → Si(nPr)(OMe)₃ + OH*", "vibrations": "calculated", "over_its_transition_state_from_the_bound_molecule": {"log10_prefactor_per_second_at_250_C": 12.5, "arrhenius_activation_energy_eV_at_250_C": {"r²SCAN+rVV10": 0.88, "rev-vdW-DF2": 0.83, "optB88-vdW": 0.85}, "log10_rate_constant_per_second": {"r²SCAN+rVV10": [2.1, 4.1, 5.4, 6.4], "rev-vdW-DF2": [2.6, 4.5, 5.8, 6.7], "optB88-vdW": [2.4, 4.4, 5.7, 6.6], "spread": [0.5, 0.4, 0.4, 0.3]}}, "log10_reverse_rate_constant_per_second": {"r²SCAN+rVV10": [-1.4, 1.1, 2.7, 3.9], "rev-vdW-DF2": [-1.5, 1.0, 2.6, 3.9], "optB88-vdW": [-3.0, -0.2, 1.6, 3.0], "spread": [1.6, 1.3, 1.1, 0.9]}, "desorption_of_its_by_product": {"log10_prefactor_per_second_at_250_C": 20.5, "arrhenius_activation_energy_eV_at_250_C": {"r²SCAN+rVV10": 1.23, "rev-vdW-DF2": 0.86, "optB88-vdW": 1.17}, "log10_rate_constant_per_second": {"r²SCAN+rVV10": [5.8, 8.6, 10.5, 11.8], "rev-vdW-DF2": [10.2, 12.2, "at once", "at once"], "optB88-vdW": [6.5, 9.2, 11.0, 12.3], "spread": [4.4, 3.6, null, null]}}, "log10_chance_that_a_colliding_molecule_reacts_before_it_leaves": {"r²SCAN+rVV10": [-10.5, -9.3, -8.4, -7.8], "rev-vdW-DF2": [-12.3, -10.8, -9.7, -8.9], "optB88-vdW": [-12.1, -10.6, -9.6, -8.8], "spread": [1.8, 1.5, 1.3, 1.1]}, "log10_rate_per_site_per_second": {"r²SCAN+rVV10": [-5.7, -4.5, -3.8, -3.2], "rev-vdW-DF2": [-7.5, -6.0, -5.0, -4.2], "optB88-vdW": [-7.3, -5.9, -4.9, -4.1], "spread": [1.8, 1.5, 1.2, 1.0]}}]}, "notes_on_the_results": {"doubts": ["The layer is crowded, in that its weakest molecule gains 0.7 eV less than a lone one in r²SCAN+rVV10. Any one molecule's loss can relieve that, so a fast loss may only thin the layer."]}, "run_times": ["r²SCAN+rVV10 relaxation, with the learned potential PET-MAD choosing the steps, 5 runs (152 to 178 atoms): 317 to 1,142 s each on 16 vCPUs (AMD EPYC).", "r²SCAN+rVV10 single point, with a search for lower electronic states, 8 runs (152 to 178 atoms): 2,196 to 2,747 s each on 16 vCPUs (AMD EPYC).", "r²SCAN+rVV10 relaxation of a molecule in the DFT code, with the learned potential PET-MAD choosing the steps (3 atoms): 14 s on 8 vCPUs (AMD EPYC).", "r²SCAN+rVV10 single point of a molecule in the DFT code, with a search for lower electronic states (3 atoms): 15 s on 8 vCPUs (AMD EPYC).", "search for the step's paths with the learned potential PET-MAD and D3(BJ) (178 atoms): 7,302 s on 32 vCPUs (AMD EPYC).", "r²SCAN+rVV10 search for saddles and their ends in the DFT code, with the learned potential PET-MAD choosing the steps (178 atoms): 5,738 s on 16 vCPUs (AMD EPYC).", "r²SCAN+rVV10 relaxation of a molecule in the DFT code, with the learned potential PET-MAD choosing the steps (26 atoms): 85 s on 16 vCPUs (AMD EPYC).", "r²SCAN+rVV10 single point of a molecule in the DFT code, with a search for lower electronic states (26 atoms): 53 s on 16 vCPUs (AMD EPYC).", "anneals by molecular dynamics, and relaxations with a learned potential, and not DFT (152 atoms): 67 s on one shared H100.", "rev-vdW-DF2 single point of a molecule in the DFT code, with a search for lower electronic states (3 atoms): 9 s on 8 vCPUs (AMD EPYC).", "optB88-vdW single point of a molecule in the DFT code, with a search for lower electronic states (3 atoms): 16 s on 8 vCPUs (AMD EPYC).", "RPBE single point of a molecule in the DFT code, with a search for lower electronic states (3 atoms): 6 s on 8 vCPUs (AMD EPYC).", "rev-vdW-DF2 single point of a molecule in the DFT code, with a search for lower electronic states (26 atoms): 29 s on 16 vCPUs (AMD EPYC).", "optB88-vdW single point of a molecule in the DFT code, with a search for lower electronic states (26 atoms): 43 s on 16 vCPUs (AMD EPYC).", "RPBE single point of a molecule in the DFT code, with a search for lower electronic states (26 atoms): 18 s on 16 vCPUs (AMD EPYC).", "rev-vdW-DF2 single point, with a search for lower electronic states (175 atoms): 1,185 s on 16 vCPUs (AMD EPYC).", "optB88-vdW single point, with a search for lower electronic states (175 atoms): 1,310 s on 16 vCPUs (AMD EPYC).", "RPBE single point, with a search for lower electronic states (175 atoms): 1,098 s on 16 vCPUs (AMD EPYC).", "rev-vdW-DF2 single points on 4 structures in the DFT code, with a search for lower electronic states (178 atoms): 5,862 s on 16 vCPUs (AMD EPYC).", "optB88-vdW single points on 4 structures in the DFT code, with a search for lower electronic states (178 atoms): 5,127 s on 16 vCPUs (AMD EPYC).", "RPBE single points on 4 structures in the DFT code, with a search for lower electronic states (178 atoms): 7,185 s on 16 vCPUs (Intel Xeon).", "r²SCAN+rVV10 force constants by finite differences in the DFT code, 10 runs (26 to 178 atoms): 999 to 9,424 s each on 16 vCPUs (AMD EPYC, Intel Xeon).", "r²SCAN+rVV10 force constants by finite differences in the DFT code (3 atoms): 57 s on 8 vCPUs (AMD EPYC)."]}